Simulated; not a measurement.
{"formula": "Gd2(CN2)3", "space_group": "R-3c", "property": "relaxed structure and formation energy", "method": {"name": "r²SCAN", "program": "dft", "known_error": "On compounds other than oxides and halides in our tests, it missed measured formation enthalpies by 0.06 eV per atom and volumes by 1.6% on average. Its competing phases and elements may have used any of our builds. Put on one zero, their energies agreed within 0.13 meV per atom in nine of ten, but about one magnetic run in fifty ended in another state."}, "notes": ["A learned potential took the relaxation's first steps, and DFT finished it. No distortion of lower symmetry was looked for, except any that an order of spins or orbitals brings, so the crystal may be unstable against one.", "The hull is built from a list of measured and predicted phases of these elements, in the same method. Most of those were relaxed by a learned potential and then loosely by DFT, which in a few left the potential's cell as it was.", "The gap in r²SCAN is typically 20 to 30% too narrow, by our tests.", "r²SCAN can choose the wrong magnetic order, or give one to a crystal that really has none."], "structure": {"cell": {"a": 6.569, "c": 29.904}, "sites": [["Gd", "12c", 0, 0, 0.1629], ["C", "18e", 0.2895, 0, 0.25], ["N", "36f", 0.0084, 0.4178, 0.9549]], "relaxed_in": "r²SCAN", "before_relaxation": {"source": "a guess, made by putting other elements into another crystal's structure, and relaxing or resizing it with learned potentials", "space_group": "R-3c", "cell": {"a": 6.564, "c": 29.989}, "sites": [["Gd", "12c", 0, 0, 0.1631], ["C", "18e", 0.2903, 0, 0.25], ["N", "36f", 0.0076, 0.4175, 0.9549]]}}, "values": {"formation_energy_eV_per_atom": -0.871, "energy_above_hull_meV_per_atom": 22, "cohesive_energy_eV_per_atom": 6.29, "band_gap_eV": 3.9, "gap_is_direct": false, "least_direct_gap_eV": 3.91, "density_g_per_cm3": 3.87, "volume_Å3_per_atom": 16.93, "magnetic_order": "antiferromagnetic", "kind_of_order_is_decided_in_this_method": true, "net_moment_μB_per_formula_unit": 0.0, "dimensions_of_bonding": 3, "is_polar": false, "nearest_neighbours_Å": {"C–N": 1.22, "Gd–N": 2.37}, "neighbours": {"Gd": "6 N (3 at 2.37 and 3 at 2.42 Å)", "C": "2 N at 1.22 Å (178° apart)", "N": "1 C at 1.22 Å and 2 Gd at 2.37 and 2.42 Å"}, "shortest_distances_of_other_pairs_Å": {"Gd–Gd": 3.8}, "lowest_mixture_of_other_formulas": [{"formula": "N2", "space_group": "Pa-3", "share_of_atoms": 0.364, "formation_energy_eV_per_atom": -0.016, "structure_is_from": "the Materials Project"}, {"formula": "GdN", "space_group": "Fm-3m", "share_of_atoms": 0.364, "formation_energy_eV_per_atom": -1.779, "structure_is_from": "the Materials Project"}, {"formula": "C", "share_of_atoms": 0.273}], "energy_above_that_mixture_meV_per_atom": -219}, "notes_on_the_results": {"notes": ["Through its 6 N, Gd shares edges with 3 Gd. That count leaves out C.", "The formation energy is relative to ferromagnetic hcp Gd, graphite and N₂ molecules.", "The crystal lies 22 meV per atom above another structure of this formula, one built by analogy with a form of Sm₂C₃N₆, in space group C2/m. That structure has a formation energy of −0.894 eV per atom and 13.2 Å³ per atom, and is listed with 11 atoms in its primitive cell. On its own mesh of k-points, that structure's gap is 2.8 eV in r²SCAN (a full calculation may find another magnetic order, and a gap that differs by about 1 eV).", "The relaxed crystal is itself among the listed phases, one built by analogy with a form of Y₂C₃N₆.", "The band gap is indirect, from the zone-boundary point k = (0, 0.5, 1) to a point near k = (0.28, 0.28, 0). The least direct gap lies at a point near k = (0.13, 0.44, 1). Here k is in the reciprocal axes of the conventional cell."]}, "run_times": {"relaxation_and_ground_state": ["The learned potential PET-OMat, first guess at the structure, which DFT may not use (22 atoms): 12 s on 4 vCPUs (AMD EPYC).", "r²SCAN single point, 6 runs (22 atoms, 36 k-points, spin-polarised): from 10 s to 29 s (light settings) on 4 vCPUs, summing to 2.0 min.", "r²SCAN single point, 7 runs (spin-polarised): from 9 s to 35 s (both of those: 44 atoms, 18 k-points, light settings) on 16 vCPUs, summing to 97 s.", "r²SCAN relaxation (22 atoms, 36 k-points, spin-polarised, 5 steps): 7 s on 16 vCPUs (AMD EPYC).", "r²SCAN single point with band energies, 2 runs (22 atoms, 108 k-points, spin-polarised): 24 s (bands at 40 k-points) and 56 s (bands at 25 k-points) on 16 vCPUs.", "Together these used 58 vCPU-minutes."]}}